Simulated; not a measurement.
{"formula": "EuCmO4", "space_group": "R-3m", "property": "relaxed structure and formation energy", "method": {"name": "r²SCAN", "program": "dft", "known_error": "On compounds of Pa to Cm in our tests, with or without rVV10, it missed over 50 measured formation enthalpies by 0.07 to 0.08 eV per atom and 147 volumes by 2.2% on average."}, "notes": ["DFT took every step of the relaxation. No distortion of lower symmetry was looked for, except any that an order of spins or orbitals brings, so the crystal may be unstable against one.", "The values with spin–orbit coupling rest on a further run, with no atom moved and the spins started along c. All the others leave it out. With Pa to Cm we haven't tested the coupling's effect on the formation energy against measurement, and it can differ much between functionals and between programs.", "The hull is built from a list of measured and predicted phases of these elements, in the same method. Most of those were relaxed by a learned potential and then loosely by DFT, which in a few left the potential's cell as it was.", "In our tests the cohesive energies of Th to Cm missed by up to 1 eV per atom.", "The density takes Cm's mass number as 247.", "The states at the Fermi level are averaged over about 0.1 eV.", "A label such as O1 counts that element's sites, in the structure's order.", "Our list of phases has no other structure of this formula, so none was compared.", "Nearly all the compounds of Cm from which the hull is built are copies of like elements' compounds, so a missing competing phase is likelier than usual.", "r²SCAN puts Eu's filled 4f levels too high, which narrows the gap of a compound of divalent Eu or closes it, and its volume can be 5% too small. It also binds trivalent Eu too weakly, by about 0.6 eV for each Eu atom beyond its usual error, in our test against measurement.", "Curium has no stable isotope, so this crystal is radioactive.", "Without a U, r²SCAN can turn an insulating oxide or halide with moments into a metal.", "r²SCAN can choose the wrong magnetic order in a metal."], "caution": "Some of these results are doubtful; see the notes after them.", "structure": {"cell": {"a": 3.869, "c": 18.317}, "sites": [["Eu", "3a", 0, 0, 0], ["Cm", "3b", 0, 0, 0.5], ["O", "6c", 0, 0, 0.1297], ["O", "6c", 0, 0, 0.3796]], "relaxed_in": "r²SCAN", "before_relaxation": {"source": "a guess, made by putting other elements into another crystal's structure, with its cell estimated from like compounds, by learned potentials and a fit to DFT's volumes", "space_group": "R-3m", "cell": {"a": 3.849, "c": 17.913}, "sites": [["Eu", "3a", 0, 0, 0], ["Cm", "3b", 0, 0, 0.5], ["O", "6c", 0, 0, 0.1332], ["O", "6c", 0, 0, 0.3835]]}}, "values": {"formation_energy_eV_per_atom": -2.812, "energy_above_hull_meV_per_atom": 28, "cohesive_energy_eV_per_atom": 5.7, "band_gap_eV": 0.0, "states_at_fermi_level_per_eV_per_atom": 0.67, "unenhanced_sommerfeld_coefficient_mJ_per_K2_per_mol_of_atoms": 1.58, "density_g_per_cm3": 9.72, "volume_Å3_per_atom": 13.19, "magnetic_order": "ferromagnetic", "kind_of_order_is_decided_in_this_method": true, "net_moment_μB_per_formula_unit": 11.0, "formation_energy_with_spin_orbit_eV_per_atom": -2.867, "band_gap_with_spin_orbit_eV": 0.0, "states_at_fermi_level_with_spin_orbit_per_eV_per_atom": 0.61, "dimensions_of_bonding": 3, "is_polar": false, "nearest_neighbours_Å": {"Cm–O": 2.21, "Eu–O": 2.38}, "neighbours": {"Eu": "8 O (2 at 2.38 and 6 at 2.39 Å) [EuO₈ cube]", "Cm": "8 O (2 at 2.21 and 6 at 2.33 Å) [CmO₈ cube]", "O1": "3 Cm at 2.33 Å and 1 Eu at 2.38 Å", "O2": "1 Cm at 2.21 Å and 3 Eu at 2.39 Å"}, "shortest_distances_of_other_pairs_Å": {"Eu–Cm": 3.78, "Eu–Eu": 3.87, "Cm–Cm": 3.87}, "lowest_mixture_of_other_formulas": [{"formula": "EuO2", "space_group": "C2/m", "share_of_atoms": 0.5, "formation_energy_eV_per_atom": -2.653, "structure_is_by_analogy": true}, {"formula": "CmO2", "space_group": "Fm-3m", "share_of_atoms": 0.5, "formation_energy_eV_per_atom": -3.026}], "energy_above_that_mixture_meV_per_atom": 28}, "notes_on_the_results": {"notes": ["Through its 8 O, Eu shares edges with 6 Eu and 6 Cm. Through its 8 O, Cm shares edges with 6 Eu and 6 Cm.", "The formation energy is relative to distorted bcc Eu (antiferromagnetic in r²SCAN), antiferromagnetic distorted double hcp Cm and O₂ molecules.", "The relaxed crystal is itself among the listed phases, one built by analogy with a form of SrPuO₄.", "Its Eu has a moment of about 6 μB, which marks it as trivalent, or nearly so. The real trivalent ion has no moment in its ground state, since its orbital moment, which is left out here, cancels its spin. r²SCAN also puts its one empty majority-spin 4f level at or just above the Fermi level, which closes any real gap or makes it far too narrow."]}, "run_times": {"relaxation_and_ground_state": ["r²SCAN single point, 13 runs (spin-polarised): from 16 s (6 atoms, 108 k-points) to 2.9 min (12 atoms, 128 k-points, light settings) on 4 vCPUs (Intel Xeon), summing to 14 min.", "r²SCAN single point, 6 runs (spin-polarised): from 17 s (24 atoms, 64 k-points, light settings) to 55 s (12 atoms, 100 k-points, light settings) on 16 vCPUs, summing to 3.7 min.", "r²SCAN relaxation, 3 runs (spin-polarised): from 41 s (12 atoms, 256 k-points, 7 steps) to 2.4 min (24 atoms, 140 k-points, 9 steps) on 16 vCPUs, summing to 4.0 min.", "r²SCAN single point with band energies (6 atoms, 1,323 k-points, bands at 300 k-points, spin-polarised): 12 s on 16 vCPUs (AMD EPYC).", "r²SCAN single point with band energies, 2 runs (6 atoms, 1,323 k-points, spin-polarised): 65 s (bands at 39 k-points) and 69 s (bands at 15 k-points) on 4 vCPUs (Intel Xeon).", "r²SCAN single point with density of states (6 atoms, 256 k-points, 2,048-point k-mesh for the density of states, spin-polarised): 7 s on 16 vCPUs (AMD EPYC).", "r²SCAN+SOC single point with density of states (6 atoms, 256 k-points, 2,048-point k-mesh for the density of states): 95 s on 16 vCPUs (Intel Xeon).", "Together these used 3.6 vCPU-hours."]}}